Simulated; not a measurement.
{"formula": "Mg2RuSi2", "space_group": "C2/m", "property": "plasma frequency and Fermi velocity", "method": {"name": "r²SCAN", "program": "The DFT code and BoltzTraP2 26.3.1", "known_error": "In our tests on 28 metals, its plasma frequencies missed the measured ones by 13% in the median and were mostly too high, most of all in the magnets Fe and FeSn, at 1.7 and 2.6 times the measured."}, "notes": ["BoltzTraP2 interpolated the bands from 2482 irreducible k-points. The sums over the Fermi surface are at 300 K, without spin–orbit coupling. The plasma frequency is Drude's, unscreened. All electrons are taken to have one mean free path λ, which isn't calculated. Correlations that make electrons heavier are left out."], "structure": {"cell": {"a": 9.853, "b": 4.043, "c": 9.606, "beta": 118.5}, "sites": [["Mg", "4i", 0.0081, 0, 0.1786], ["Mg", "4i", 0.1957, 0, 0.6112], ["Ru", "4i", 0.2745, 0, 0.1307], ["Si", "4i", 0.3607, 0, 0.9392], ["Si", "4i", 0.4975, 0, 0.6208]], "relaxed_in": "r²SCAN", "starting_structure": "a calculated one from the Alexandria database"}, "values": {"plasma_frequency_eV": 3.61, "rms_fermi_velocity_1e5_m_per_s": 4.81, "resistivity_times_mean_free_path_1e-16_ohm_m2": 19.5, "lowest_plasma_frequency_eV": 3.1, "highest_plasma_frequency_eV": 4.14, "resistivity_times_mean_free_path_along_best_axis_1e-16_ohm_m2": 14.5, "resistivity_times_mean_free_path_along_worst_axis_1e-16_ohm_m2": 26.0}, "ground_state": {"method": "r²SCAN", "program": "dft", "energy_above_hull_meV_per_atom": 30, "magnetic_order": "none"}, "notes_on_the_results": {"notes": ["The plasma frequency is 4.14 eV along b, 3.50 at 7° from the normal to the bc plane and 3.10 at 7° from c, with a root mean square of 3.61. On their own k-mesh, these sums have 0.36 states per eV and atom at the Fermi level.", "The resistivity times λ is 14.5 × 10⁻¹⁶ Ω m² along b, 21.5 at 2° from the normal to the bc plane and 26.0 at 2° from c, with a harmonic mean of 19.5."]}, "run_times": {"this_property": ["r²SCAN single point with band energies, 8 runs (10 atoms, 288 k-points): from 8 s (bands at 134 k-points) to 21 s (bands at 1,241 k-points) on 16 vCPUs (AMD EPYC), summing to 2.2 min.", "BoltzTraP2, band interpolation and Boltzmann transport, 4 runs (10 atoms, 5 bands): from 4 s (134 irreducible k-points) to 25 s (2,482 irreducible k-points) on 4 vCPUs (Intel Xeon), summing to 39 s.", "Together these used 38 vCPU-minutes."]}}